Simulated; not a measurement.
{"formula": "BaEr2CuO5", "space_group": "Pnma", "property": "the electronic and static permittivities, Born charges and optical vibrations at Γ", "method": {"name": "the dielectric response, starting from the crystal as relaxed in BLYP", "program": "our DFT code", "run_in": "BLYP", "as_run": ["Our DFT code calculated the response to a field and the vibrations at Γ by perturbation theory in BLYP, for the relaxed crystal, in its magnetic order and averaged over that order's domains."], "by_quantity": ["birefringence: BLYP, of the electrons alone, at long wavelengths; in size", "refractive index: BLYP, of the electrons alone, at long wavelengths"], "in_general": "Perturbation theory gives the electronic permittivity and, except in most magnets, the Born charges. Where it can't take the ground state's functional, another stands in. Harmonic vibrations give the ions' part. Against measurements, r²SCAN's electronic permittivity was typically 5% off (HSE06's 2%), at worst 31% high or 66% low, and the top frequency 3%. Across 120 crystals, r²SCAN's static permittivity was typically 4% off below 20, and 21% above. Our DFT code gives the electrons' response and force constants. A repeat uses VASP. Our own scripts take slopes where runs give only forces or Berry phases, impose symmetry and sum rules, find the modes, and apply Gonze and Lee's formulas.", "caveats": ["In our tests r²SCAN's ε∞ was 7% above measurement in GaAs, but 29% in Cu₂O, whose band edge has d states.", "Our PAW files hold the 4f electrons of Er in the core, as those of a trivalent ion, so its 4f moments and levels are left out unless a method treats that shell by name."]}, "notes": ["Our DFT code calculated the response to a field and the vibrations at Γ by perturbation theory in BLYP, for the relaxed crystal, in its magnetic order and averaged over that order's domains."], "caution": "Some of these results are doubtful; see the notes after them.", "values": {"electronic_permittivity": 6.21, "static_permittivity": 23.8, "refractive_index": 2.493, "birefringence": 0.547, "lowest_optical_vibration_at_Γ_in_cm⁻¹": 54, "highest_vibration_at_Γ_without_the_longitudinal_shift_in_cm⁻¹": 561, "highest_vibration_at_Γ_with_the_longitudinal_shift_in_cm⁻¹": 563}, "structure": {"cell": {"a": 12.278, "b": 5.725, "c": 7.312}, "sites": [["Ba", "4c", 0.0954, 0.25, 0.0676], ["Er", "4c", 0.2143, 0.25, 0.6113], ["Er", "4c", 0.4269, 0.25, 0.8958], ["Cu", "4c", 0.3387, 0.25, 0.2778], ["O", "4c", 0.4015, 0.25, 0.5884], ["O", "8d", 0.0698, -0.0041, 0.6556], ["O", "8d", 0.2289, 0.0029, 0.3556]], "relaxed_in": "BLYP", "starting_structure": "a measured one from the Crystallography Open Database"}, "notes_on_the_results": {"notes": ["Electronic permittivity ε∞, with the ions held: 6.64 along a, 7.33 along b and 4.67 along c, with a mean of 6.21. Well below the gap and above the vibrations, the mean gives a refractive index of 2.493, and the birefringence is 0.547. In BLYP, whose gaps are usually too narrow, the least direct gap is only 0.83 eV, so the index and the figures that follow from it may be too large. In our tests r²SCAN's ε∞ was 7% above measurement in GaAs, but 29% in Cu₂O, whose band edge has d states.", "Born charges in e, as means over directions, with their range over an element's sites: Ba +2.79, Er +3.62 to +4.16, Cu +1.51, O −2.62 to −2.37.", "Static permittivity, with the ions free and the cell held: 22.1 along a, 25.0 along b and 24.2 along c, with a mean of 23.8. Of the 17.5 that the ions add to the mean, 2.69 comes from the vibration at 238 cm⁻¹ (kinetic energy 61% O and 30% Er), 2.46 from that at 173 cm⁻¹ (66% O, 17% Er and 17% Cu) and 2.30 from that at 80 cm⁻¹ (74% Ba and 15% Er). The polar vibrations' mean frequency, weighted by what each adds and taken over inverse squares, is 136 cm⁻¹.", "Optical vibrations at Γ, without the longitudinal shift, run from 54 to 561 cm⁻¹, and number 105. The lowest one's kinetic energy is 68% Ba and 26% Er, and the highest one's 100% O. With the field that a long polar wave brings, the highest frequency in any direction is 563 cm⁻¹."], "on_the_method": {"caveats": ["In BLYP, whose gaps are usually too narrow, the least direct gap is only 0.83 eV, so the index and the figures that follow from it may be too large."]}}, "run_times": {"this_calculation": ["Our DFT code, BLYP DFPT Γ-point phonons, permittivity and Born charges with their ground state (72 atoms, 32 k-points, 144-point k-mesh for the field's response in a reduced basis, spin-polarised): 11 h on 32 vCPUs (AMD EPYC)."]}}